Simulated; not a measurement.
{"formula": "Hf2ZrNi2Pd2P4", "space_group": "Pm", "property": "band gap", "method": {"name": "HSE06, without phonons or spin–orbit coupling, but for the values that name the coupling", "program": "dft", "known_error": "In our tests HSE06 closed several narrow gaps, of up to 0.3 eV, and an optical one of 0.75 eV. A zero can also be false where the real crystal has a lower symmetry."}, "values": {"band_gap_eV": 0.0, "band_gap_with_spin_orbit_eV": 0.0}, "structure": {"cell": {"a": 6.408, "b": 3.742, "c": 7.154, "beta": 91.22}, "sites": [["Hf", "1a", 0, 0, 0], ["Hf", "1b", 0.4489, 0.5, 0.5287], ["Zr", "1a", 0.5057, 0, 0.1506], ["Ni", "1a", 0.6108, 0, 0.78], ["Ni", "1b", 0.348, 0.5, 0.8936], ["Pd", "1a", 0.1202, 0, 0.4101], ["Pd", "1b", 0.8247, 0.5, 0.2789], ["P", "1a", 0.2423, 0, 0.7293], ["P", "1a", 0.7282, 0, 0.4816], ["P", "1b", 0.2179, 0.5, 0.1964], ["P", "1b", 0.7139, 0.5, 0.937]], "relaxed_in": "r²SCAN", "starting_structure": "a calculated one from the Open Quantum Materials Database"}, "ground_state": {"method": "r²SCAN", "program": "dft", "energy_above_hull_meV_per_atom": 46, "band_gap_eV": 0.0, "band_gap_with_spin_orbit_eV": 0.0, "magnetic_order": "none"}, "notes_on_the_results": {"notes": ["The valence and conduction bands overlap, by at least 0.41 eV.", "When HSE06 is made self-consistent with spin–orbit coupling, any gap is still under 0.05 eV."]}, "run_times": {"this_property": ["HSE06 single point with band energies (11 atoms, 105 k-points, bands at 16 k-points): 39 s on 16 vCPUs (AMD EPYC).", "HSE06+SOC single point with band energies (11 atoms, 105 k-points, bands at 4 k-points): 4.1 min on 32 vCPUs (AMD EPYC).", "Together these used 2.4 vCPU-hours."]}}